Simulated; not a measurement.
{"film": "Rh", "face": "Rh(211)", "precursor": "Rh(cod)Cp", "co_reactants": ["HCOOH"], "abbreviations": {"cod": "1,5-cyclooctadiene, C8H12", "CpH": "cyclopentadiene, C5H6", "Cp": "cyclopentadienyl, C5H5"}, "about": "A calculated cycle of thermal atomic layer deposition (ALD), in growth on one face of the film itself, so it says nothing of nucleation on another material. Its values are calculated, and use a measurement only where they say so. The precursor and the process may never have been tried, and volatility wasn't calculated. * marks an adsorbed species, (g) a gas and (s) a solid. Formulas show which atoms are joined, and no multiple bonds.", "caveat": "In rev-vdW-DF2's tests of this slab with Cl, CO and an adatom, a finer k-mesh than the energies' moved an energy of adsorption by up to 0.02 eV (1.3%), a wider cell (where the site was the same) by 0.006 eV (0.4%), and more held layers by 0.03 eV (1.7%), where the percentages are of those energies' mean size. The clean slab has no moment in rev-vdW-DF2, but r²SCAN+rVV10 has a magnetic state that is 2 meV an atom lower, which isn't used.", "series": ["Thermal ALD on Rh(211) with HCOOH, in which the metal's precursor changes", "Thermal ALD on Rh(211) from Rh(cod)Cp, in which the co-reactant changes", "Thermal ALD from Rh(cod)Cp and HCOOH, in which the film or its face changes"], "conditions": "Rh(cod)Cp at 10 Pa for 2 s, then HCOOH at 100 Pa for 10 s, each followed by 5 s in vacuum.", "method": {"slab": "The slab was cut from the crystal at rev-vdW-DF2's lattice (a = 3.811 Å), and is 8.4 Å thick, with its lowest 50% of atoms held. It has (111) terraces three atoms wide, between (100) steps.", "dft": "Plane-wave PAW DFT in our DFT code. Each adsorbed fragment and each step was calculated alone on a slab about 11 to 14 Å wide. Learned potentials proposed poses and paths, and rev-vdW-DF2 gave the structures and the adsorbates' harmonic vibrations. r²SCAN+rVV10, optB88-vdW and RPBE are single points on those. optB88-vdW is close kin to rev-vdW-DF2, so their agreement shows little. RPBE has no dispersion, and can leave a molecule unbound on those structures, which acts as a false barrier to its landing, so its kinetics means little for bulky precursors.", "network": "The steps were listed by rule: the loss of each ligand, the scissions of small fragments, chosen transfers of H and of ligands, and the ways to volatile products. A step outside that list may be faster. A metal complex or silane that any of our cycles doses is taken only in the pose in which it lands, even where a step makes it on the face. Some have a form that is lower by 0.2 to about 2 eV, so such a step can be far too slow. A larger ligand breaks down only by the one or two routes that a rough search with the learned potential PET-MAD found easiest, and takes H in one order. That choice matters: for one Ru precursor, adding other cycles' carbon fragments cut the growth 7 to 600 times, and the precursor's own deposition thousands of times.", "rates": "Harmonic transition-state theory, on the adsorbates' own modes less a saddle's lowest, with those under 50 cm⁻¹ raised to that, and ideal gases with their full entropy. There's no tunnelling, and equivalent paths count once. Diffusion and a molecule's landing in its adsorbed state are assumed to have no barrier. An atom joins or leaves a solid, with no barrier, as a bare adatom. On a flat face a lone one usually lies well above the solid, so the last ligand may leave more easily at a real step or island. A metal atom can also do so with one of the face's O, as at a kink, and in a further run with one halogen. Either can give etching, which may or may not be real. Where DFT's layers of a compound film's own elements, or of Al or Zn, gather into islands, atoms also pass straight between those and the solids, which can speed etching as well as growth, though a step's values are a lone adatom's. Other atoms first have to leave theirs.", "simulation": "Our own mean-field rate equations, with 15 sites a nm² and nothing fitted to measurements, ran from the clean face for up to 100 cycles. Residues can go on building up for thousands, so even a growth that isn't marked as still changing may later fall, or stop. By-products never return, one with a metal, Si or B but no C or H leaves no faster than its vapour pressure in that functional allows (where it isn't also a reactant, and the calculated solids and 100 Pa of O2 can make it up; RPBE's is often many powers of ten above the others', and can give false etching), and the face keeps its structure. In a cycle, residues stay on top and block the face, and a solid that their chemical potentials favour is only noted. The precursor was also run by itself, on the steps that all its cycles on this face share, and once more with its metal's carbides, nitrides, oxides and phosphides free to grow and one atomic layer of the film within reach. Any carbon of its own can also become graphite, with no barrier, in a third such run, and in no other. In those three its own O, and its N except on a nitride, are crowded as its other fragments are. No other solid has a surface of its own, so the model can miss the growth of an oxide that ends a real window. The cycles ended sooner only where they repeated exactly, or were very slow to integrate. Any others are marked as still changing if their deposit varied by over 5% plus 0.005 atoms a nm² in the last 30, unless they swing. A swing's mean can depend on the time steps. Bare foreign adatoms that are under 1e-20 a site name no solid, unless the face also holds islands of them, or bare carbon chains.", "crowding": "A fragment's binding weakens as in DFT's layers of it, or of one with the same two or more atoms other than H, and steeply beyond the densest, which a small cell can make too sharp for a large ligand. Any other, and NH3, is raised by the layer's spreading pressure times its van der Waals footprint, and if it's volatile by at most its binding. Any attraction in DFT's layers is left out, unless single atoms gather into islands. A gas with a calculated vapour pressure counts as volatile above 1e-4 Pa, a sharp switch that can itself start or stop the growth. Only this cycle's own layers lend their curves, so another cycle on this face may crowd the same fragment differently. A molecule that may lie on top of the layer takes almost no room, so one that evaporates slowly can pile up past a layer. A metal complex's saddle is raised as its reactants are, and any other by the mean of its two sides. There are no hydrogen bonds between unlike species, so NH3 and H2O are hindered too much. In 5678 of our rev-vdW-DF2 calculations of a fragment or a saddle in a layer of another, made after this rule was chosen, the mean rise was 0.52 eV, and 0.80 eV by this rule, whose mean error was 0.50 eV (77% of the rises' mean size). 40% of those layers were of O, CO, Cl or F, and 75% on pure metals. A full layer can jam, since a step's products need their whole size in it, which can give a false lack of growth. Growth can be very sensitive to those sizes: making one residue 7% smaller cut one cycle's a hundredfold, and giving fragments that differ only in H their own sizes, in place of one, moved some onsets by over 200 K, in several functionals alike. The model also assumes that H crowds only H, that bare metal atoms crowd only each other, that a co-reactant's own O, N, halogen, Si, B, Al or Zn species crowd only each other (but for O beside a halide or oxide precursor), and that all the rest crowd each other. In DFT's layers those groups do crowd each other. The assumption stands in for a real layer's defects and for reactions on top of it, so the groups' amounts can add up to more than a real face holds. One further run has a single group. Where a layer was calculated in two cells, and its lone fragment binds more strongly in the wider one than in the narrower, that gain is left out, as is any smaller repulsion."}, "checks_against_measurements": ["This model missed our pass mark against published processes (70% of each outcome right, and temperatures within 50 K, better than guessing their median and 75% in order). So did an earlier version, whose cases guided its changes. It ran at its own doses, on flat faces, and is fitted to no case, but wasn't built blind to any. Growth counted, self-limited or not, at any temperature that the paper tried, unless one foreign solid stayed favoured. The figures are rev-vdW-DF2's. Its new cases are too few for a pass. Of 6 processes that grew the metal, it grew it in 3, but all of those are just old cases with one more dose. In 6 that grew an oxide or a nitride, it grew no metal, but nothing else either. For 7 precursors, its temperatures of decomposition were a mean 219 K from the published ones (42% of the absolute temperature; +162 K with its sign), or 120 K (23%; +40 K) if their carbon can become graphite, against 85 K for guessing their median. Many of the published ones are only upper bounds, and one is disputed. On the old cases, which are no test of the changes, it grew the metal in 19 of the 24 that did (RPBE in 4, and rev-vdW-DF2 in 2 if every adsorbate crowds every other), and wrongly in 3 of the 11 that didn't. It was off by 78 K (16%; +58 K) in 18 lowest reported temperatures of growth, against 47 K for guessing, and by 267 K (50%; +255 K) in 8 of decomposition, or 126 K (24%; +37 K) with graphite, against 86 K. Temperatures outside 50 to 650 °C count as those ends, and without graphite 9 of the 15 precursors didn't decompose below 650 °C. Most of the processes that grew the metal burn the ligands of Ru, Rh or Ir, and none confirms the model's growth from a chloride, or of a silicide or an aluminide.", "Against the tabulated enthalpies of 26 whole reactions of 12 precursors (halides, carbonyls and RuO₄), for each molecule of precursor, the mean absolute error was 1.57 eV (47% of the mean size) in rev-vdW-DF2, 1.59 (47%) in r²SCAN+rVV10, 1.94 (57%) in optB88-vdW and 1.76 (52%) in RPBE. Every one was too far uphill in every method, so the methods' spread doesn't show this error. VASP repeated three of them in all but RPBE, and was a further 0.05 to 0.36 eV uphill (2% to 13% of the error). In rev-vdW-DF2, 93 differences between them of over 0.3 eV (5.1 on average) were 15% off, and 95% had the right sign. So rev-vdW-DF2 missed our pass mark (0.5 eV and 15%). For 3 that burn two precursors' ligands, the mean absolute error was 5.53 eV (8.9% of the mean size) in rev-vdW-DF2, 4.46 (7.1%) in r²SCAN+rVV10, 5.67 (9.1%) in optB88-vdW and 4.88 (7.8%) in RPBE. So rev-vdW-DF2 missed our pass mark (the same).", "Against 15 barriers of small molecules on Ru, Rh, Ir and NiAl, derived from measurements (three are those of functionals that match molecular beams, one of them RPBE), the mean absolute error was 0.41 eV (46% of the mean size) in rev-vdW-DF2, 0.50 (55%) in r²SCAN+rVV10, 0.35 (39%) in optB88-vdW and 0.16 (18%) in RPBE. On average rev-vdW-DF2 put the 7 from the gas 0.56 eV (77%) too low, the 5 splittings on the surface 0.29 eV (31%) too low and the 3 recombinations 0.28 eV (22%) too high. In rev-vdW-DF2, 29 differences between them of over 0.2 eV (0.87 on average) were 58% off, and 86% had the right sign. So rev-vdW-DF2 missed our pass mark (0.2 eV and 25%, with differences under 50% off and 85% right in sign). RPBE met it. Trends between faces are barely tested. No measured case had a halogen, a precursor or a large ligand, or was on Mo or a silicide.", "Against 9 binding energies of H, O and small molecules on Ru, Rh and Ir, derived from measurements, the mean absolute error was 0.33 eV (29% of the mean size) in rev-vdW-DF2, 0.49 (43%) in r²SCAN+rVV10, 0.33 (29%) in optB88-vdW and 0.29 (25%) in RPBE. In rev-vdW-DF2, all of them were too strong. RPBE's error is mostly that of NH₃ and two alkanes, which it binds too weakly or not at all. In rev-vdW-DF2, 7 differences between them of over 0.2 eV (0.61 on average) were 25% off, and 100% had the right sign. So rev-vdW-DF2 missed our pass mark (0.2 eV and 25%, with differences under 50% off and 85% right in sign). Trends between faces are barely tested. No measured case had a halogen, a precursor or a large ligand, or was on Mo or a compound."], "this_network": {"fragments": 94, "steps": {"with a saddle": 130, "with no saddle on their lowest proposed path": 2, "with an estimated top": 1}, "layers": 14}, "how_steps_are_given": "Each functional's list is the reaction energy and the barrier (electronic, in eV), and log10 of the rate constant per second at 200, 300 and 400 °C. All are for the bare face, and count from reactants that lie apart, so crowding changes them. A rate is the constant times each reactant's coverage, and a landing's is for one site at its dose's pressure. The bonds and the prefactor are rev-vdW-DF2's, and the prefactor goes with the electronic barrier at 300 °C. The lists of fastest steps rank only scissions, chosen transfers and desorption, and not additions or most other reverse steps, which may be faster.", "cycle": {"simulation": "rev-vdW-DF2's at 400 °C", "outcome": "self-limited growth", "its last cycle's balance for each Rh atom, to two figures, without traces but with side reactions, which an endless supply of gas can make huge": "Rh(cod)Cp(g) + 16000 HCOOH(g) → Rh(s) + 4500 CO2(g) + 0.2 C2H2(g) + 12000 CO(g) + 4500 H2(g) + 12000 H2O(g)", "route": "One closed route along that cycle's net flows, for one unit of Rh. Others run beside it, so its net reaction needn't be the balance.", "net": {"reaction": "Rh(cod)Cp(g) + 26 HCOOH(g) → Rh(s) + 39 CO(g) + 43/2 H2(g) + 13 H2O(g)", "electronic energy, and free energy at 200, 300 and 400 °C with each gas at 1 bar, in eV": {"rev-vdW-DF2": [42.23, 3.93, -2.68, -9.31], "r²SCAN+rVV10": [45.55, 7.25, 0.64, -5.99], "optB88-vdW": [39.16, 0.86, -5.75, -12.37], "RPBE": [34.64, -3.66, -10.26, -16.89]}, "agreement": "The functionals disagree on the sign at 300 °C, where they differ by up to 10.90 eV, or 226% of its mean size.", "by_other_methods": {"about": "Enthalpy at 298 K, partly from measurement. The gases and the solid's free atoms are in each method, in Gaussians, with rev-vdW-DF2's vibrations. The atoms condense by their elements' measured enthalpies of sublimation (CRC Handbook, 2000), and a compound forms from its elements in rev-vdW-DF2. It has no spin–orbit coupling, whose lowering of a heavy atom would put deposition further downhill. No rate or simulation uses it. Against the tabulated enthalpies of 12 reductions of gaseous halides and oxides by H₂, the mean absolute error was 0.46 eV (20% of the mean size) in ωB97M-V, 0.55 (23%) in ωB97M(2) and 0.35 (15%) in CCSD(T). So ωB97M-V missed our pass mark (0.5 eV and 15%). On the 26 reactions by which the slabs' methods were checked, the mean absolute error was 0.72 eV (21% of the mean size) in ωB97M-V, 0.85 (25%) in ωB97M(2) and 0.32 (9.4%) in CCSD(T). On the 3 that burn ligands, the mean absolute error was 1.68 eV (2.7% of the mean size) in ωB97M-V, 1.68 (2.7%) in ωB97M(2) and 0.32 (2.1%) in CCSD(T) (on the 1 that gave a value). No scored case had Rh or Ir.", "enthalpy_at_25_°C_eV": {"CCSD(T)": 21.42, "ωB97M-V": 24.29, "ωB97M(2)": 23.6}}}, "doses": [{"dose": "Rh(cod)Cp", "sum": "Rh(cod)Cp(g) → Rh(s) + 2 CCHCC* + 5/3 CCHC* + 20/3 H2(g)", "steps": [{"step": "Rh(cod)Cp(g) → Rh(cod)(Cp)*", "rev-vdW-DF2": [-3.16, 0.0, 3.7, 3.6, 3.6], "r²SCAN+rVV10": [-3.76, 0.0, 3.7, 3.6, 3.6], "optB88-vdW": [-3.07, 0.0, 3.7, 3.6, 3.6], "RPBE": [0.18, 0.18, -3.4, -3.2, -3.0]}, {"step": "Rh(cod)(Cp)* → Rh(cod)* + (Cp)*", "rev-vdW-DF2": [-1.62, 0.24, 10.9, 11.3, 11.6], "r²SCAN+rVV10": [-1.64, 0.31, 10.1, 10.7, 11.1], "optB88-vdW": [-1.68, 0.18, 11.5, 11.8, 12.0], "RPBE": [-2.35, 0.09, 12.4, 12.6, 12.7], "bonds_at_the_saddle": "Rh–C 2.46 Å", "log10_prefactor": 13.4}, {"step": "Rh(cod)* → Rh(cyclo[CH2CH2CHCHCH2CHCHCH])* + H*", "rev-vdW-DF2": [-0.23, 0.53, 8.2, 8.9, 9.4], "r²SCAN+rVV10": [-0.33, 0.5, 8.4, 9.1, 9.6], "optB88-vdW": [-0.11, 0.66, 6.8, 7.8, 8.4], "RPBE": [-0.01, 0.69, 6.5, 7.5, 8.2], "bonds_at_the_saddle": "C–H 1.41 Å", "log10_prefactor": 13.6}, {"step": "Rh(cyclo[CH2CH2CHCHCH2CHCHCH])* → Rh* + cyclo[CH2CH2CHCHCH2CHCHCH]*", "note": "Its top is the highest of several saddles.", "rev-vdW-DF2": [0.02, 3.2, 5.0, 6.2], "r²SCAN+rVV10": [-0.01, 0.94, 2.9, 4.7, 6.0], "optB88-vdW": [-0.06, 0.77, 4.8, 6.3, 7.3], "RPBE": [0.14, 0.84, 4.1, 5.7, 6.8], "bonds_at_the_saddle": "Rh–C 2.87 Å", "log10_prefactor": 13.0}, {"step": "cyclo[CH2CH2CHCHCH2CHCHCH]* → cyclo[CCH2CH2CHCHCH2CHCH]* + H*", "rev-vdW-DF2": [-0.28, 0.34, 10.6, 11.0, 11.3], "r²SCAN+rVV10": [-0.32, 0.34, 10.6, 11.0, 11.3], "optB88-vdW": [-0.14, 0.5, 8.9, 9.6, 10.1], "RPBE": [-0.19, 0.47, 9.3, 9.9, 10.3], "bonds_at_the_saddle": "C–H 1.56 Å", "log10_prefactor": 14.0}, {"step": "cyclo[CCH2CH2CHCHCH2CHCH]* → cyclo[CCCH2CH2CHCHCH2CH]* + H*", "rev-vdW-DF2": [-0.18, 0.6, 8.4, 9.3, 9.9], "r²SCAN+rVV10": [-0.33, 0.52, 9.2, 10.0, 10.5], "optB88-vdW": [-0.11, 0.72, 7.1, 8.2, 9.0], "RPBE": [0.06, 0.88, 5.5, 6.9, 7.9], "bonds_at_the_saddle": "C–H 1.49 Å", "log10_prefactor": 14.6}, {"step": "cyclo[CCCH2CH2CHCHCH2CH]* → cyclo[CCCH2CH2CCHCH2CH]* + H*", "rev-vdW-DF2": [0.33, 0.77, 6.7, 7.9, 8.7], "r²SCAN+rVV10": [0.29, 0.78, 6.7, 7.8, 8.7], "optB88-vdW": [0.39, 0.84, 6.0, 7.3, 8.2], "RPBE": [0.49, 0.94, 4.9, 6.4, 7.5], "bonds_at_the_saddle": "C–H 1.72 Å", "log10_prefactor": 14.7}, {"step": "cyclo[CCCH2CH2CCHCH2CH]* → cyclo[CCCH2CH2CCCH2CH]* + H*", "rev-vdW-DF2": [-0.66, 0.28, 11.2, 11.5, 11.7], "r²SCAN+rVV10": [-0.75, 0.28, 11.2, 11.5, 11.7], "optB88-vdW": [-0.57, 0.39, 10.0, 10.5, 10.9], "RPBE": [-0.41, 0.56, 8.2, 9.1, 9.6], "bonds_at_the_saddle": "C–H 1.57 Å", "log10_prefactor": 14.0}, {"step": "cyclo[CCCH2CH2CCCH2CH]* → cyclo[CCCH2CHCCCHCH2]* + H*", "rev-vdW-DF2": [-0.08, 0.67, 7.1, 8.2, 8.9], "r²SCAN+rVV10": [-0.11, 0.69, 7.0, 8.0, 8.8], "optB88-vdW": [-0.02, 0.76, 6.1, 7.3, 8.2], "RPBE": [0.06, 0.82, 5.5, 6.8, 7.8], "bonds_at_the_saddle": "C–H 1.58 Å", "log10_prefactor": 14.1}, {"step": "cyclo[CCCH2CHCCCHCH2]* → CCHCH2CCCH2CHC*", "rev-vdW-DF2": [-0.37, 4.0, 5.6, 6.8], "r²SCAN+rVV10": [-0.47, 0.91, 4.1, 5.7, 6.9], "optB88-vdW": [-0.29, 0.95, 3.6, 5.4, 6.6], "RPBE": [-0.28, 3.9, 5.6, 6.8], "bonds_at_the_saddle": "C–C 1.94 Å", "log10_prefactor": 13.7}, {"step": "CCHCH2CCCH2CHC* → CCHCH2CCCHCHC* + H*", "rev-vdW-DF2": [-0.51, 0.56, 8.4, 9.3, 9.9], "r²SCAN+rVV10": [-0.62, 0.53, 8.8, 9.6, 10.1], "optB88-vdW": [-0.47, 0.63, 7.6, 8.6, 9.3], "RPBE": [-0.52, 0.56, 8.4, 9.3, 9.9], "bonds_at_the_saddle": "C–H 1.52 Å", "log10_prefactor": 14.2}, {"step": "CCHCH2CCCHCHC* → CCH2CHC* + CCHCHC*", "rev-vdW-DF2": [-0.07, 1.6, -3.7, -0.7, 1.4], "r²SCAN+rVV10": [-0.24, 1.55, -3.2, -0.3, 1.7], "optB88-vdW": [0.0, 1.69, -4.6, -1.5, 0.7], "RPBE": [-0.09, 1.65, -4.2, -1.1, 1.0], "bonds_at_the_saddle": "C–C 1.97 Å", "log10_prefactor": 13.4}, {"step": "(Cp)* → cyclo[CCHCHCHCH]* + H*", "rev-vdW-DF2": [0.12, 0.76, 6.8, 8.0, 8.8], "r²SCAN+rVV10": [-0.07, 0.64, 8.1, 9.1, 9.7], "optB88-vdW": [0.25, 0.91, 5.2, 6.7, 7.7], "RPBE": [0.53, 1.18, 2.4, 4.4, 5.7], "bonds_at_the_saddle": "C–H 1.58 Å", "log10_prefactor": 14.7}, {"step": "cyclo[CCHCHCHCH]* → cyclo[CCCHCHCH]* + H*", "rev-vdW-DF2": [0.24, 0.83, 5.5, 6.8, 7.7], "r²SCAN+rVV10": [0.27, 0.91, 4.6, 6.1, 7.1], "optB88-vdW": [0.27, 0.9, 4.8, 6.2, 7.3], "RPBE": [0.31, 0.83, 5.5, 6.8, 7.8], "bonds_at_the_saddle": "C–H 1.57 Å", "log10_prefactor": 14.1}, {"step": "cyclo[CCCHCHCH]* → CCHCHCHC*", "rev-vdW-DF2": [-1.0, 0.44, 9.0, 9.8, 10.3], "r²SCAN+rVV10": [-1.07, 0.44, 9.1, 9.8, 10.4], "optB88-vdW": [-1.0, 0.48, 8.6, 9.4, 10.0], "RPBE": [-1.07, 0.36, 9.9, 10.5, 10.9], "bonds_at_the_saddle": "C–C 1.85 Å", "log10_prefactor": 13.7}, {"step": "CCHCHCHC* → CHCHC* + CHC*", "rev-vdW-DF2": [-0.08, 1.17, 1.4, 3.5, 5.0], "r²SCAN+rVV10": [-0.24, 1.15, 1.6, 3.7, 5.1], "optB88-vdW": [-0.01, 1.24, 0.7, 2.9, 4.4], "RPBE": [-0.09, 1.22, 0.9, 3.0, 4.6], "bonds_at_the_saddle": "C–C 2.01 Å", "log10_prefactor": 13.8}, {"step": "CCH2CHC* → CCHCHC* + H*", "rev-vdW-DF2": [-0.33, 0.63, 8.0, 8.9, 9.6], "r²SCAN+rVV10": [-0.41, 0.62, 8.1, 9.0, 9.6], "optB88-vdW": [-0.25, 0.74, 6.9, 8.0, 8.7], "RPBE": [-0.19, 0.75, 6.7, 7.8, 8.6], "bonds_at_the_saddle": "C–H 1.41 Å", "log10_prefactor": 14.4}, {"step": "CCHCHC* → CCHCC* + H*", "times": "2", "rev-vdW-DF2": [0.57, 1.16, 3.1, 5.0, 6.3], "r²SCAN+rVV10": [0.58, 1.22, 2.5, 4.5, 5.9], "optB88-vdW": [0.7, 1.3, 1.6, 3.7, 5.2], "RPBE": [0.71, 1.31, 1.5, 3.6, 5.2], "bonds_at_the_saddle": "C–H 1.64 Å", "log10_prefactor": 15.2}, {"step": "CHCHC* → CCHC* + H*", "rev-vdW-DF2": [0.36, 0.97, 4.5, 6.1, 7.2], "r²SCAN+rVV10": [0.32, 0.97, 4.5, 6.1, 7.2], "optB88-vdW": [0.46, 1.09, 3.3, 5.1, 6.4], "RPBE": [0.5, 1.13, 2.9, 4.8, 6.1], "bonds_at_the_saddle": "C–H 1.56 Å", "log10_prefactor": 14.7}, {"step": "CHC* → C2* + H*", "times": "1/3", "rev-vdW-DF2": [0.39, 1.05, 3.4, 5.1, 6.4], "r²SCAN+rVV10": [0.32, 1.05, 3.4, 5.2, 6.4], "optB88-vdW": [0.44, 1.11, 2.7, 4.6, 5.9], "RPBE": [0.48, 1.13, 2.5, 4.5, 5.8], "bonds_at_the_saddle": "C–H 1.56 Å", "log10_prefactor": 14.4}, {"step": "C2* → 2 C*", "times": "1/3", "rev-vdW-DF2": [-0.57, 1.45, -1.9, 0.8, 2.6], "r²SCAN+rVV10": [-0.72, 1.53, -2.7, 0.1, 2.0], "optB88-vdW": [-0.42, 1.48, -2.2, 0.5, 2.3], "RPBE": [-0.5, 1.4, -1.4, 1.2, 2.9], "bonds_at_the_saddle": "C–C 1.93 Å", "log10_prefactor": 13.5}, {"step": "CHC* + C* → CCHC*", "times": "2/3", "rev-vdW-DF2": [0.89, 1.95, -7.6, -3.9, -1.4], "r²SCAN+rVV10": [1.07, 2.07, -8.8, -5.0, -2.3], "optB88-vdW": [0.8, 2.01, -8.2, -4.4, -1.8], "RPBE": [0.83, 1.99, -8.0, -4.3, -1.7], "bonds_at_the_saddle": "C–C 1.80 Å", "log10_prefactor": 13.2}, {"step": "2 H* → H2*, with no saddle by assumption", "times": "20/3", "note": "Many starts of H2* fell apart as they relaxed on the learned potential PET-MAD, so the simulation lets it split and rejoin with no saddle, beside any path that has one. DFT didn't test that.", "reaction_energy_eV": {"rev-vdW-DF2": 0.54, "r²SCAN+rVV10": 0.6, "optB88-vdW": 0.52, "RPBE": 0.48}}, {"step": "H2* → H2(g)", "times": "20/3", "rev-vdW-DF2": [0.59, 0.59, 8.3, 9.3, 10.0], "r²SCAN+rVV10": [0.75, 0.75, 6.5, 7.8, 8.7], "optB88-vdW": [0.52, 0.52, 9.0, 9.8, 10.4], "RPBE": [0.38, 0.38, 10.5, 11.1, 11.5], "log10_prefactor": 14.4}, {"step": "Rh* → Rh(s)", "reaction_energy_eV": {"rev-vdW-DF2": -0.4, "r²SCAN+rVV10": -0.39, "optB88-vdW": -0.38, "RPBE": -0.34}}]}, {"dose": "HCOOH", "sum": "26 HCOOH(g) + 2 CCHCC* + 5/3 CCHC* → 39 CO(g) + 89/6 H2(g) + 13 H2O(g)", "steps": [{"step": "HCOOH(g) → HCOOH*", "times": "26", "rev-vdW-DF2": [-1.0, 0.0, 5.1, 5.0, 5.0], "r²SCAN+rVV10": [-1.19, 0.0, 5.1, 5.0, 5.0], "optB88-vdW": [-1.03, 0.0, 5.1, 5.0, 5.0], "RPBE": [-0.38, 0.0, 5.1, 4.9, 4.6]}, {"step": "CCHCC* → CCHC* + C*", "times": "2", "rev-vdW-DF2": [-0.58, 0.91, 3.8, 5.4, 6.6], "r²SCAN+rVV10": [-0.74, 3.6, 5.3, 6.5], "optB88-vdW": [-0.57, 0.94, 3.4, 5.2, 6.4], "RPBE": [-0.64, 0.88, 4.0, 5.7, 6.8], "bonds_at_the_saddle": "C–C 1.96 Å", "log10_prefactor": 13.4}, {"step": "HCOOH* → COOH* + H*", "times": "26", "rev-vdW-DF2": [-0.56, 0.16, 11.6, 11.7, 11.8], "r²SCAN+rVV10": [-0.69, 0.08, 12.4, 12.3, 12.3], "optB88-vdW": [-0.51, 0.23, 10.8, 11.0, 11.2], "RPBE": [-0.49, 0.25, 10.6, 10.9, 11.1], "bonds_at_the_saddle": "C–H 1.37 Å", "log10_prefactor": 13.1}, {"step": "CCHC* → CHC* + C*", "times": "11/3", "rev-vdW-DF2": [-0.89, 1.06, 2.3, 4.2, 5.6], "r²SCAN+rVV10": [-1.07, 1.0, 3.0, 4.8, 6.0], "optB88-vdW": [-0.8, 1.21, 0.8, 2.9, 4.5], "RPBE": [-0.83, 1.16, 1.3, 3.4, 4.9], "bonds_at_the_saddle": "C–C 1.80 Å", "log10_prefactor": 13.6}, {"step": "COOH* → CO* + OH*", "times": "26", "rev-vdW-DF2": [-0.97, 0.51, 8.6, 9.5, 10.2], "r²SCAN+rVV10": [-1.05, 0.56, 8.1, 9.1, 9.8], "optB88-vdW": [-0.99, 0.46, 9.1, 9.9, 10.5], "RPBE": [0.47, 9.0, 9.9, 10.4], "bonds_at_the_saddle": "C–O 1.74 Å", "log10_prefactor": 14.0}, {"step": "CHC* → CH* + C*", "times": "11/3", "rev-vdW-DF2": [-0.02, 1.45, -1.7, 0.9, 2.8], "r²SCAN+rVV10": [-0.16, 1.52, -2.4, 0.3, 2.3], "optB88-vdW": [0.11, 1.52, -2.4, 0.3, 2.3], "RPBE": [0.09, 1.49, -2.1, 0.6, 2.5], "bonds_at_the_saddle": "C–C 1.91 Å", "log10_prefactor": 13.7}, {"step": "CH* → C* + H*", "times": "11/3", "rev-vdW-DF2": [-0.16, 0.72, 6.8, 7.9, 8.7], "r²SCAN+rVV10": [-0.24, 0.72, 6.8, 7.9, 8.7], "optB88-vdW": [-0.09, 0.81, 5.8, 7.1, 8.0], "RPBE": [-0.11, 0.77, 6.2, 7.5, 8.3], "bonds_at_the_saddle": "C–H 1.37 Å", "log10_prefactor": 14.2}, {"step": "2 OH* → H2O* + O*", "times": "13", "rev-vdW-DF2": [0.6, 0.68, 6.3, 7.4, 8.1], "r²SCAN+rVV10": [0.72, 0.75, 5.6, 6.7, 7.6], "optB88-vdW": [0.62, 0.68, 6.3, 7.3, 8.1], "RPBE": [0.54, 0.8, 5.0, 6.3, 7.2], "bonds_at_the_saddle": "O–H 1.30 Å, H–O 1.16 Å", "log10_prefactor": 13.3}, {"step": "H2O* → H2O(g)", "times": "13", "rev-vdW-DF2": [0.65, 0.65, 8.3, 9.4, 10.0], "r²SCAN+rVV10": [0.8, 0.8, 6.8, 8.1, 8.9], "optB88-vdW": [0.65, 0.65, 8.3, 9.3, 10.0], "RPBE": [0.23, 0.23, 12.8, 13.0, 13.1], "log10_prefactor": 15.1}, {"step": "C* + O* → CO*", "times": "13", "rev-vdW-DF2": [-0.45, 1.25, -0.7, 1.6, 3.3], "r²SCAN+rVV10": [-0.34, 1.33, -1.5, 1.0, 2.7], "optB88-vdW": [-0.59, 1.19, 0.0, 2.2, 3.7], "RPBE": [-0.75, 1.32, -1.4, 1.0, 2.8], "bonds_at_the_saddle": "C–O 2.04 Å", "log10_prefactor": 12.7}, {"step": "CO* → CO(g)", "times": "39", "rev-vdW-DF2": [2.17, 2.17, -6.7, -2.8, -0.1], "r²SCAN+rVV10": [2.37, 2.37, -8.8, -4.5, -1.6], "optB88-vdW": [2.11, 2.11, -6.1, -2.3, 0.3], "RPBE": [1.76, 1.76, -2.3, 0.9, 3.0], "log10_prefactor": 16.3}, {"step": "2 H* → H2*, with no saddle by assumption", "times": "89/6", "values": "as above"}, {"step": "H2* → H2(g)", "times": "89/6", "values": "as above"}]}]}, "competing_reactions": {"fastest_steps_of_each_reactant_and_ligand": {"Rh(cod)(Cp)*": [{"step": "Rh(cod)(Cp)* → Rh(cod)* + (Cp)*", "values": "as above"}, {"step": "Rh(cod)(Cp)* → Rh(cyclo[CCH2CH2CHCHCH2CH2CH])(Cp)* + H*", "rev-vdW-DF2": [-1.56, 0.34, 10.4, 10.9, 11.2], "r²SCAN+rVV10": [-1.69, 0.33, 10.5, 11.0, 11.3], "optB88-vdW": [-1.51, 0.42, 9.5, 10.2, 10.6], "RPBE": [-1.81, 0.36, 10.1, 10.7, 11.0], "bonds_at_the_saddle": "C–H 1.56 Å", "log10_prefactor": 13.9}, {"step": "Rh(cod)(Cp)* → Rh(cyclo[CCHCHCHCH])(cod)* + H*", "rev-vdW-DF2": [-1.13, 0.47, 9.7, 10.4, 10.8], "r²SCAN+rVV10": [-1.21, 0.38, 10.7, 11.1, 11.5], "optB88-vdW": [-1.06, 0.62, 8.1, 9.1, 9.7], "RPBE": [-1.47, 0.48, 9.6, 10.3, 10.8], "bonds_at_the_saddle": "C–H 1.57 Å", "log10_prefactor": 14.5}, {"step": "Rh(cod)(Cp)* → Rh(cod)Cp(g)", "rev-vdW-DF2": [3.16, 3.16, -15.5, -9.5, -5.3], "r²SCAN+rVV10": [3.76, 3.76, -21.9, -14.8, -9.8], "optB88-vdW": [3.07, 3.07, -14.5, -8.6, -4.6], "RPBE": [-0.18, 0.0, 13.0, 13.1, 13.1], "log10_prefactor": 18.3}], "HCOOH*": [{"step": "HCOOH* → COOH* + H*", "values": "as above"}, {"step": "HCOOH* → HCOO* + H*", "rev-vdW-DF2": [-0.83, 0.37, 10.5, 10.9, 11.1], "r²SCAN+rVV10": [-0.97, 0.32, 11.0, 11.3, 11.5], "optB88-vdW": [-0.83, 0.38, 10.4, 10.8, 11.1], "RPBE": [-0.75, 0.57, 8.4, 9.1, 9.7], "bonds_at_the_saddle": "O–H 1.40 Å", "log10_prefactor": 14.1}, {"step": "HCOOH* → HCOOH(g)", "rev-vdW-DF2": [1.0, 1.0, 6.0, 7.8, 8.9], "r²SCAN+rVV10": [1.19, 1.19, 3.9, 6.0, 7.5], "optB88-vdW": [1.03, 1.03, 5.7, 7.5, 8.7], "RPBE": [0.38, 0.38, 12.6, 13.1, 13.1], "log10_prefactor": 16.5}], "cod*": [{"step": "cod* → cyclo[CH2CH2CHCHCH2CHCHCH]* + H*", "rev-vdW-DF2": [-0.4, 0.34, 10.2, 10.6, 10.9], "r²SCAN+rVV10": [-0.5, 0.29, 10.7, 11.0, 11.2], "optB88-vdW": [-0.35, 0.43, 9.2, 9.8, 10.2], "RPBE": [-0.14, 0.59, 7.5, 8.4, 9.0], "bonds_at_the_saddle": "C–H 1.37 Å", "log10_prefactor": 13.6}, {"step": "cod* → cyclo[CCH2CH2CHCHCH2CH2CH]* + H*", "rev-vdW-DF2": [-0.22, 0.4, 9.7, 10.2, 10.6], "r²SCAN+rVV10": [-0.31, 0.39, 9.8, 10.3, 10.6], "optB88-vdW": [-0.05, 0.56, 8.0, 8.8, 9.4], "RPBE": [0.02, 0.67, 6.9, 7.8, 8.5], "bonds_at_the_saddle": "C–H 1.57 Å", "log10_prefactor": 13.8}, {"step": "cod* → cod(g)", "rev-vdW-DF2": [2.73, 2.73, -10.5, -5.5, -2.0], "r²SCAN+rVV10": [3.17, 3.17, -15.2, -9.4, -5.3], "optB88-vdW": [2.69, 2.69, -10.1, -5.2, -1.7], "RPBE": [0.95, 0.95, 8.3, 10.1, 11.2], "log10_prefactor": 18.5}], "(Cp)*": [{"step": "(Cp)* → cyclo[CCHCHCHCH]* + H*", "values": "as above"}]}, "the_precursor_alone": {"about": "One dose and purge of the precursor on the clean face at 400 °C, in rev-vdW-DF2's simulation.", "gases_given_off_less_taken_up_per_nm2": {"H2(g)": 8.6, "Rh(cod)Cp(g)": -1.4, "C2H2(g)": 0.22}, "left_on_each_nm2": {"CCHCC*": 2.0, "CCHC*": 1.5, "CCHCHC*": 0.96, "C2*": 0.26, "CHCCCHCHC*": 0.079}, "one_of_its_routes": "Rh(cod)Cp(g) → Rh(s) + 2 CCHCHC* + 5/3 CCHC* + 17/3 H2(g)", "steps": [{"step": "Rh(cod)Cp(g) → Rh(cod)(Cp)*", "values": "as above"}, {"step": "Rh(cod)(Cp)* → Rh(cod)* + (Cp)*", "values": "as above"}, {"step": "Rh(cod)* → Rh(cyclo[CH2CH2CHCHCH2CHCHCH])* + H*", "values": "as above"}, {"step": "Rh(cyclo[CH2CH2CHCHCH2CHCHCH])* → Rh* + cyclo[CH2CH2CHCHCH2CHCHCH]*", "values": "as above"}, {"step": "cyclo[CH2CH2CHCHCH2CHCHCH]* → cyclo[CCH2CH2CHCHCH2CHCH]* + H*", "values": "as above"}, {"step": "cyclo[CCH2CH2CHCHCH2CHCH]* → cyclo[CCCH2CH2CHCHCH2CH]* + H*", "values": "as above"}, {"step": "cyclo[CCCH2CH2CHCHCH2CH]* → cyclo[CCCH2CH2CCHCH2CH]* + H*", "values": "as above"}, {"step": "cyclo[CCCH2CH2CCHCH2CH]* → cyclo[CCCH2CH2CCCH2CH]* + H*", "values": "as above"}, {"step": "cyclo[CCCH2CH2CCCH2CH]* → cyclo[CCCH2CHCCCHCH2]* + H*", "values": "as above"}, {"step": "cyclo[CCCH2CHCCCHCH2]* → CCHCH2CCCH2CHC*", "values": "as above"}, {"step": "CCHCH2CCCH2CHC* → CCHCH2CCCHCHC* + H*", "values": "as above"}, {"step": "CCHCH2CCCHCHC* → CCH2CHC* + CCHCHC*", "values": "as above"}, {"step": "(Cp)* → cyclo[CCHCHCHCH]* + H*", "values": "as above"}, {"step": "cyclo[CCHCHCHCH]* → cyclo[CCCHCHCH]* + H*", "values": "as above"}, {"step": "cyclo[CCCHCHCH]* → CCHCHCHC*", "values": "as above"}, {"step": "CCHCHCHC* → CHCHC* + CHC*", "values": "as above"}, {"step": "CCH2CHC* → CCHCHC* + H*", "values": "as above"}, {"step": "CHCHC* → CCHC* + H*", "values": "as above"}, {"step": "CHC* → C2* + H*", "times": "1/3", "values": "as above"}, {"step": "C2* → 2 C*", "times": "1/3", "values": "as above"}, {"step": "CHC* + C* → CCHC*", "times": "2/3", "values": "as above"}, {"step": "2 H* → H2*, with no saddle by assumption", "times": "17/3", "values": "as above"}, {"step": "H2* → H2(g)", "times": "17/3", "values": "as above"}, {"step": "Rh* → Rh(s)", "values": "as above"}]}, "by_thermodynamics": {"about": "Each reactant's most favourable overall reaction by itself or with the film, whatever its rate, among the calculated solids and this network's gases, by rev-vdW-DF2's free energy at 300 °C.", "Rh(cod)Cp": {"reaction": "Rh(cod)Cp(g) → Rh(s) + 35/4 C(s) + 17/4 CH4(g)", "electronic energy, and free energy at 200, 300 and 400 °C with each gas at 1 bar, in eV": {"rev-vdW-DF2": [-5.31, -7.59, -8.02, -8.43], "r²SCAN+rVV10": [-5.47, -7.75, -8.17, -8.58], "optB88-vdW": [-5.5, -7.78, -8.2, -8.61], "RPBE": [-4.63, -6.91, -7.34, -7.74]}, "agreement": "The functionals agree on the sign at 300 °C, where they differ by up to 0.86 eV, or 11% of its mean size."}, "HCOOH": {"reaction": "HCOOH(g) → 3/4 CO2(g) + 1/4 CH4(g) + 1/2 H2O(g)", "electronic energy, and free energy at 200, 300 and 400 °C with each gas at 1 bar, in eV": {"rev-vdW-DF2": [-0.48, -0.78, -0.84, -0.9], "r²SCAN+rVV10": [-0.51, -0.81, -0.87, -0.93], "optB88-vdW": [-0.5, -0.8, -0.86], "RPBE": [-0.62, -0.98, -1.04]}}}, "decomposition_in_the_gas": {"method": "Single points in Gaussian bases in our DFT code, on PBE0-D3(BJ) structures, for the single steps that a search with the learned potential OrbMol-v2 found likeliest. Saddles have transition-state theory's rates, and bonds that break without one a ceiling, from rejoining at every collision. The rates are for 10 Pa of the vapour in 100 Pa of N2, and are forward ones alone, so less is lost where the products rejoin. Surfaces, chains and routes of several steps aren't counted, and can be far faster. Against 5 measured rates of silanes' and aluminium alkyls' eliminations at high pressure, the rates were off by a mean factor of 18.1 in ωB97M-V, 19.8 in PBE0-D3(BJ) and 86.0 in r²SCAN-D4. As free-energy barriers, in ωB97M-V, 8 differences between them of over 0.2 eV (0.68 on average) were 29% off, and 100% had the right sign. So ωB97M-V missed our pass mark (tenfold, with differences under 50% off and 85% right in sign). No transition metal's rate was checked, nor the slowing at low pressure. These rates aren't in the simulation.", "Rh(cod)Cp": {"fastest_at_400_°C": "Rh(cod)Cp → RhCp + cod", "doubts": ["A cyclic diene can pass its hydrogens to the metal and on to another ligand, or lose them as H2, in several steps, which the total lacks.", "Some of these results are doubtful; see the notes after them."], "log10 of a ceiling on the calculated channels' forward rate per second at 200, 300 and 400 °C": {"ωB97M-V": [-16.3, -9.9, -5.5], "PBE0-D3(BJ)": [-18.6, -11.9, -7.1], "r²SCAN-D4": [-21.1, -14.0, -8.9], "ωB97M(2)": [-23.5, -15.9, -10.6], "CCSD(T)": [-22.4, -15.0, -9.7]}, "notes_on_the_results": {"doubts": ["The fastest channel, Rh(cod)Cp → RhCp + cod, needs a change of spin, so its real rate may be lower by many powers of ten.", "ωB97M-V's energy of Rh(cod)Cp → RhCp + cod is 55 kJ/mol below CCSD(T)'s 396 (both electronic), so the main value is unsure."]}}, "HCOOH": {"fastest_at_400_°C": "HCOOH → H2O + CO", "log10 of the calculated channels' forward rate per second at 200, 300 and 400 °C": {"ωB97M-V": [-18.4, -13.1, -9.4], "PBE0-D3(BJ)": [-18.0, -12.8, -9.1], "r²SCAN-D4": [-16.7, -11.7, -8.2], "ωB97M(2)": [-18.3, -13.0, -9.3], "CCSD(T)": [-18.4, -13.1, -9.3]}}}}, "simulated_growth": {"about": "Simulated every 25 °C. Growth is the metal's atoms a nm² in the last cycle, and counts from 0.15. It's unlimited, as in chemical vapour deposition, if it's over 30 or if a dose of the precursor by itself still deposits over a quarter as much after 200 to 1,900 s of it, on the shared steps, which lack any traps or routes that this cycle's add. That deposit may then still be changing, by tenfold or more. What one reactant deposits otherwise is named at about that share, and etching is a net loss of the metal. Such rates assume an endless supply of gas. Self-limited growth needn't be saturated, since the cycle may clear the residues that stop a reactant by itself. A window is where growth is self-limited, the metal's share of the deposit is within 9 at.% of the film's, the precursor doesn't go on depositing with its residues, and no foreign solid is named. One is named only if it's favoured at the end of every dose (in unlimited growth, of the precursor's), among the elements and the incomplete set of compounds, nearly all binary, that were calculated. The face also has to hold over one atom a nm² of each of its foreign elements, even if only in whole ligands, so a solid may be favoured within a window too. Of several, the one that gains most for each of its atoms is named, though another may be more stable. Where the cycles swing, and no solid passes that test in all of them, one that passes it in over half of them is named. All four functionals put every checked deposition from a halide, a carbonyl or RuO4 too far uphill, by about half of its enthalpy's mean size, so a lack of growth, or etching, may be false even where they agree.", "doubt": "In the model all sites are alike, and each fragment and top has the best place that was found, so on this face every site can act as the step's edge, and the terraces have no paths of their own. As the precursor lands, a ligand already lets go of much of its hold on the metal, so its binding includes that, and its first barriers aren't those of the whole molecule. Whether a search finds such a form is partly chance, and can make similar precursors' binding differ by over 2 eV. The precursor's carbon has no sink in the model's main runs, so any that stays shuts the face, and limits the growth by assumption. A lack of deposition by the precursor alone, or a window's upper end, is therefore no sign that it's stable. In the other limit, if its carbon can also become graphite with no barrier, which may be too easy, the precursor alone first goes on depositing at 300 °C in rev-vdW-DF2. Only bare C atoms and chains become graphite, so any other fragments can jam the face, and delay that by over 100 K. At 350 to 375 °C in rev-vdW-DF2; 350 to 375 °C in optB88-vdW the cycles don't settle, but swing, and their mean is given. Such swings need the model's uniform layer, and may not be real. Whether rev-vdW-DF2 has a window rests on which adsorbates are assumed to crowd each other.", "rev-vdW-DF2": {"outcomes": {"50 to 275 °C": "no growth of Rh, with solid C favoured", "300 to 375 °C": "self-limited growth, with solid C favoured", "400 to 650 °C": "self-limited growth"}, "°C": [100, 150, 200, 250, 300, 350, 400], "Rh in a cycle": [0, 0, 0, 0, 0.63, 0.26, 1.4], "Rh from the precursor alone, with no sink for its carbon": [0, 0, 0, 0, 0, 0, 0], "Rh from the precursor alone, if its residues can form solids, and its carbon graphite, with no barrier": [0, 0, 0, 0, 1.9, 2.0, 3.9], "where_the_layer_swings_from_cycle_to_cycle_so_that_the_last_ones'_mean_is_given": "350 to 375 °C", "C left in broken ligands by its first dose": [21, 21, 21, 21, 20, 18, 17], "at_275_°C_where_the_cycles_give_no_growth": {"left_on_each_nm2": {"CCHCHC*": 1.8, "CCHC*": 1.4, "CHCCCHCHC*": 0.91}}}, "r²SCAN+rVV10": {"outcomes": {"50 to 300 °C": "no growth of Rh, with solid C favoured", "325 to 375 °C": "self-limited growth, with solid C favoured", "400 to 650 °C": "self-limited growth"}, "°C": [100, 150, 200, 250, 300, 350, 400], "Rh in a cycle": [0, 0, 0, 0, 0.095, 0.61, 1.3], "Rh from the precursor alone, with no sink for its carbon": [0, 0, 0, 0, 0, 0, 0], "Rh from the precursor alone, if its residues can form solids, and its carbon graphite, with no barrier": [0, 0, 0, 0, 0, 0.9, 2.2], "still_changing_in_the_last_cycle": "275 °C", "C left in broken ligands by its first dose": [21, 21, 21, 21, 20, 19, 18], "at_300_°C_where_the_cycles_give_no_growth": {"left_on_each_nm2": {"CCHC*": 4.6, "C2*": 0.49, "O*": 0.39, "CHCHC*": 0.2}, "most_limiting_step": "H2* → H2(g), in the dose and purge of HCOOH. Its barrier on the bare face is 0.75 eV. Made ten times faster both ways, it raises the growth a few cycles later from 0.095 to 0.33, the most of 40 tried that pile up no residue. Over the last 20 of 200 more cycles the mean growth is 0.33 with that haste, and 0.095 without."}}, "optB88-vdW": {"outcomes": {"50 to 275 °C": "no growth of Rh, with solid C favoured", "300 to 375 °C": "self-limited growth, with solid C favoured", "400 to 650 °C": "self-limited growth"}, "°C": [100, 150, 200, 250, 300, 350, 400], "Rh in a cycle": [0, 0, 0, 0, 1.4], "Rh from the precursor alone, with no sink for its carbon": [0, 0, 0, 0, 0, 0, 0], "Rh from the precursor alone, if its residues can form solids, and its carbon graphite, with no barrier": [0, 0, 0, 0, 0], "where_the_layer_swings_from_cycle_to_cycle_so_that_the_last_ones'_mean_is_given": "350 to 375 °C", "C left in broken ligands by its first dose": [21, 21, 21, 21, 20, 19, 18], "at_275_°C_where_the_cycles_give_no_growth": {"left_on_each_nm2": {"CCHC*": 5.2, "O*": 1.1, "CHCHC*": 0.27}, "most_limiting_step": "CCHC* → CHC* + C*, in the dose and purge of HCOOH. Its barrier on the bare face is 1.21 eV. Made ten times faster both ways, it raises the growth a few cycles later from 0.0085 to 0.042, the most of 53 tried that pile up no residue. Over the last 20 of 200 more cycles the mean growth is 0.044 with that haste, and 0.0085 without."}}, "RPBE": {"outcomes": {"50 to 650 °C": "no growth of Rh"}, "°C": [100, 150, 200, 250, 300, 350, 400], "Rh in a cycle": [0, 0, 0, 0, 0.0051, 0.007, 0.0093], "Rh from the precursor alone, with no sink for its carbon": [0, 0, 0, 0, 0, 0, 0], "Rh from the precursor alone, if its residues can form solids, and its carbon graphite, with no barrier": [0, 0, 0, 0, 0, 0, 0], "C left in broken ligands by its first dose": [0.021, 0.032, 0.044, 0.062, 0.084, 0.11], "at_400_°C_where_the_cycles_give_no_growth": {"left_on_each_nm2": {"O*": 4.7, "Rh*": 0.079}, "most_limiting_step": "Rh(cod)(Cp)* → Rh(cod)* + (Cp)*, in the dose and purge of Rh(cod)Cp. Its barrier on the bare face is 0.09 eV. Made ten times faster both ways, it raises the growth a few cycles later from 0.0093 to 0.025, the most of 45 tried that pile up no residue. Over the last 20 of 200 more cycles the mean growth is 0.025 with that haste, and 0.0093 without."}}, "rev-vdW-DF2, if every adsorbate crowds every other": {"50 to 450 °C": "no growth of Rh, with solid C favoured", "475 to 650 °C": "self-limited growth"}}, "one_simulated_cycle": {"about": "Cycle 3 of rev-vdW-DF2's simulation at 400 °C, on each nm². Only the largest amounts are given.", "doses": [{"dose": "Rh(cod)Cp", "gases_given_off_less_taken_up": {"H2(g)": 8.4, "Rh(cod)Cp(g)": -1.4, "C2H2(g)": 0.25, "CO(g)": 0.028}, "left_after_its_purge": {"CCHCC*": 2.0, "CCHC*": 1.5, "CCHCHC*": 1.0, "C2*": 0.24, "CHCCCHCHC*": 0.082}}, {"dose": "HCOOH", "gases_given_off_less_taken_up": {"HCOOH(g)": -22000, "CO(g)": 16000, "H2O(g)": 16000, "H2(g)": 6100, "CO2(g)": 6100, "C2H2(g)": 0.024}, "left_after_its_purge": {"C*": 0.32}}]}, "simulated_window_up_to_400_°C": {"rev-vdW-DF2": "400 °C", "r²SCAN+rVV10": "400 °C", "optB88-vdW": "400 °C", "RPBE": "none", "agreement": "The functionals disagree on whether there is one.", "rev-vdW-DF2, if every adsorbate crowds every other": "none", "what the precursor's own deposition leaves of each window if its carbon can also become graphite with no barrier": {"rev-vdW-DF2": "none", "r²SCAN+rVV10": "none", "optB88-vdW": "none"}, "caveat": "Within rev-vdW-DF2's window, a long dose of the precursor by itself favours solid C. It might go on decomposing on that solid, which the model can't show, so a real window may end far lower.", "solids_within_a_cycle": "At 400 °C rev-vdW-DF2 favours solid C after Rh(cod)Cp, by 1.00 eV an atom. The model keeps such atoms on top, for another dose to remove, so a real film may be less pure, or that solid.", "self-limited growth, without the window's other conditions": {"rev-vdW-DF2": "300 to 400 °C", "r²SCAN+rVV10": "325 to 400 °C", "optB88-vdW": "300 to 400 °C", "RPBE": "none"}}}